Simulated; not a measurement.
{"formula": "Nb2V3B6", "space_group": "Cmmm", "property": "electric field gradients and quadrupole couplings", "method": {"name": "r²SCAN", "program": "dft", "known_error": "In our tests on 74 crystals, 83 quadrupole couplings of various elements lay typically 10% from the measured ones, and within 25% four times in five, though small ones can be far off."}, "notes": ["The gradients are for atoms at rest. Vzz is the tensor's principal value of largest size. A coupling is the size of eQVzz/h, for the isotope's tabulated quadrupole moment Q (Stone, IAEA, INDC(NDS)-0833, 2021). A site's number counts its element's sites in the structure's order."], "caution": "Some of these results are doubtful; see the notes after them.", "structure": {"cell": {"a": 3.042, "b": 21.964, "c": 3.157}, "sites": [["Nb", "4i", 0, 0.3827, 0], ["V", "2a", 0, 0, 0], ["V", "4j", 0, 0.1972, 0.5], ["B", "4i", 0, 0.2727, 0], ["B", "4j", 0, 0.0809, 0.5], ["B", "4j", 0, 0.461, 0.5]], "relaxed_in": "r²SCAN", "starting_structure": "a calculated one from the Open Quantum Materials Database"}, "values": {"sites": {"Nb": {"Vzz_1e21_V_per_m2": -1.65, "asymmetry": 0.59, "isotope": "93Nb", "quadrupole_coupling_size_MHz": 12.7, "highest_NQR_line_MHz": 2.06}, "V1": {"Vzz_1e21_V_per_m2": -2.94, "asymmetry": 0.74, "isotope": "51V", "quadrupole_coupling_size_MHz": 3.7, "highest_NQR_line_MHz": 0.746}, "V2": {"Vzz_1e21_V_per_m2": 0.9, "asymmetry": 0.03, "isotope": "51V", "quadrupole_coupling_size_MHz": 1.13, "highest_NQR_line_MHz": 0.242}, "B1": {"Vzz_1e21_V_per_m2": 0.15, "asymmetry": 0.79, "Vzz_axis": "along a", "isotope": "11B", "quadrupole_coupling_size_MHz": 0.146, "highest_NQR_line_MHz": 0.08}, "B2": {"Vzz_1e21_V_per_m2": 0.33, "asymmetry": 0.13, "Vzz_axis": "along b", "isotope": "11B", "quadrupole_coupling_size_MHz": 0.321, "highest_NQR_line_MHz": 0.161}, "B3": {"Vzz_1e21_V_per_m2": -0.44, "asymmetry": 0.04, "Vzz_axis": "along b (towards a neighbouring B)", "isotope": "11B", "quadrupole_coupling_size_MHz": 0.435, "highest_NQR_line_MHz": 0.218}}}, "ground_state": {"method": "r²SCAN", "program": "dft", "energy_above_hull_meV_per_atom": 67, "magnetic_order": "none"}, "notes_on_the_results": {"notes": ["By Löwdin's projections, B1's p orbital along the axis of Vzz holds 0.85 electrons, and the two across it 0.94 each on average; B2's p orbital along the axis of Vzz holds 0.89 electrons, and the two across it 0.89 each on average; B3's p orbital along the axis of Vzz holds 0.89 electrons, and the two across it 0.88 each on average. These counts move charge from anions to cations, so they compare only between sites with like neighbours, and to about 0.03 electron. In our tests an imbalance of under 0.2 electron followed the gradient poorly.", "At Nb, V1 and V2, a coarser mesh of k-points may change the gradient by up to a quarter, or by 0.04 × 10²¹ V/m² where it is small."]}, "run_times": {"this_property": ["r²SCAN single point with electric field gradients (11 atoms, 2,520 k-points): 10 s on 16 vCPUs (AMD EPYC).", "r²SCAN single point with electric field gradients (11 atoms, 960 k-points): 33 s on 4 vCPUs (Intel Xeon).", "r²SCAN single point (11 atoms, 960 k-points): 62 s on 4 vCPUs (Intel Xeon).", "Together these used 9.0 vCPU-minutes."]}}